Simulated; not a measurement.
{"formula": "NaPbCl3", "space_group": "Cmcm", "property": "effective masses", "method": {"name": "r²SCAN+rVV10 without spin–orbit coupling or phonons, as the bare bands' conductivity masses, averaged over each edge's carriers at 300 K", "program": "The DFT code and BoltzTraP2 26.3.1", "known_error": "Without spin–orbit coupling, masses in compounds of Tl, Pb, Bi, Po or At can be far off, and in our tests on two lead chalcogenides were about four times the measured ones or more."}, "notes": ["A carrier's mass is the harmonic mean over directions.", "The distance to the next band is the least at one k-point, among the states within 0.1 eV of the edge.", "Spin–orbit coupling on its heavy atoms can change the masses markedly.", "Coordinates of k are in the reciprocal axes of the conventional cell.", "The remaining notes are on the crystal's structure and ground state.", "Without spin–orbit coupling, the gap in r²SCAN+rVV10 of a halide of Tl or Pb is typically about 10% too narrow.", "With spin–orbit coupling a gap in r²SCAN+rVV10 is usually too narrow, so it needn't be nearer the real one than the gap without."], "structure": {"cell": {"a": 3.977, "b": 13.067, "c": 10.241}, "sites": [["Na", "4c", 0, 0.2482, 0.25], ["Pb", "4a", 0, 0, 0], ["Cl", "4c", 0, 0.8988, 0.25], ["Cl", "8f", 0, 0.3525, 0.5768]], "relaxed_in": "r²SCAN+rVV10", "starting_structure": "a guess, made by putting other elements into another crystal's structure, and relaxing or resizing it with learned potentials"}, "values": {"electron_mass_mₑ": 0.58, "electron_masses_by_direction_mₑ": {"along a": 0.4, "along c": 0.42, "along b": 3.5}, "electron_density_of_states_mass_mₑ": 0.82, "effective_density_of_conduction_states_at_300_K_per_cm3": 1.8e+19, "conduction_bottom_at": "zone-boundary point k = (0, 1, 0)", "distance_to_the_next_conduction_band_eV": 0.22, "hole_mass_mₑ": 1.0, "hole_masses_by_direction_mₑ": {"along c": 0.82, "along b": 1.0, "along a": 1.2}, "hole_density_of_states_mass_mₑ": 1.5, "effective_density_of_valence_states_at_300_K_per_cm3": 4.6e+19, "valence_top_at": "near k = (0.2, 0, 0)", "distance_to_the_next_valence_band_eV": 0.51}, "ground_state": {"method": "r²SCAN+rVV10", "program": "dft", "energy_above_hull_meV_per_atom": 70, "magnetic_order": "none"}, "notes_on_the_results": {"notes": ["The remaining notes are on the crystal's structure and ground state.", "Another structure of this formula, one from OQMD in space group R3c, lies 28 meV per atom below the crystal."]}, "run_times": {"this_property": ["r²SCAN+rVV10 single point with band energies, 6 runs (10 atoms, 48 k-points): from 5 s (bands at 50 k-points) to 8 s (bands at 320 k-points) on 16 vCPUs, summing to 40 s.", "r²SCAN+rVV10 single point with band energies (10 atoms, 48 k-points, bands at 1 k-point): 8 s on 4 vCPUs (Intel Xeon).", "BoltzTraP2, band interpolation and Boltzmann transport (10 atoms, 5 bands, 531 irreducible k-points): 13 s on 4 vCPUs (Intel Xeon).", "Together these used 12 vCPU-minutes."]}}